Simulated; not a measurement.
{"formula": "Ta2WGa2", "space_group": "P4/mbm", "property": "plasma frequency and Fermi velocity", "method": {"name": "r²SCAN", "program": "The DFT code and BoltzTraP2 26.3.1", "known_error": "In our tests on 28 metals, its plasma frequencies missed the measured ones by 13% in the median and were mostly too high, most of all in the magnets Fe and FeSn, at 1.7 and 2.6 times the measured."}, "notes": ["BoltzTraP2 interpolated the bands from 2090 irreducible k-points. The sums over the Fermi surface are at 300 K, without spin–orbit coupling. The plasma frequency is Drude's, unscreened. All electrons are taken to have one mean free path λ, which isn't calculated. Correlations that make electrons heavier are left out."], "structure": {"cell": {"a": 6.723, "c": 3.517}, "sites": [["Ta", "4g", 0.1747, 0.6747, 0], ["W", "2b", 0, 0, 0.5], ["Ga", "4h", 0.3726, 0.8726, 0.5]], "relaxed_in": "r²SCAN", "starting_structure": "a calculated one from the Alexandria database"}, "values": {"plasma_frequency_eV": 2.49, "rms_fermi_velocity_1e5_m_per_s": 3.67, "resistivity_times_mean_free_path_1e-16_ohm_m2": 31.8, "lowest_plasma_frequency_eV": 2.08, "highest_plasma_frequency_eV": 2.67, "resistivity_times_mean_free_path_along_best_axis_1e-16_ohm_m2": 29.8, "resistivity_times_mean_free_path_along_worst_axis_1e-16_ohm_m2": 36.8}, "ground_state": {"method": "r²SCAN", "program": "dft", "energy_above_hull_meV_per_atom": 42, "magnetic_order": "none"}, "notes_on_the_results": {"notes": ["The plasma frequency is 2.67 eV in the ab plane and 2.08 along c, with a root mean square of 2.49. On their own k-mesh, these sums have 0.28 states per eV and atom at the Fermi level.", "The resistivity times λ is 29.8 × 10⁻¹⁶ Ω m² in the ab plane and 36.8 along c, with a harmonic mean of 31.8."]}, "run_times": {"this_property": ["r²SCAN single point with band energies (10 atoms, 256 k-points, bands at 60 k-points): 14 s on 4 vCPUs (AMD EPYC).", "r²SCAN single point with band energies, 9 runs (10 atoms, 256 k-points): from 9 s (bands at 140 k-points) to 25 s (bands at 832 k-points) on 16 vCPUs (AMD EPYC), summing to 2.3 min.", "BoltzTraP2, band interpolation and Boltzmann transport, 5 runs (10 atoms, 7 bands): from 4 s (60 irreducible k-points) to 44 s (2,090 irreducible k-points) on 4 vCPUs (AMD EPYC), summing to 67 s.", "Together these used 43 vCPU-minutes."]}}